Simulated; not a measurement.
{"step": "CH3CHCHC(CH3)O* → CH3CCHC(CH3)O* + H*", "face": "CoSi₂(111)", "about": "Part of a network of reactions for the thermal atomic layer deposition of CoSi2 on itself. The slab was cut from the crystal at rev-vdW-DF2's lattice (a = 5.349 Å), and is 10.7 Å thick, with its lowest 50% of atoms held and Si outermost. In rev-vdW-DF2 it had the lowest surface energy of 18 endings of 9 low-index faces that aren't polar, each in its smallest cell, at chemical potentials midway between those of the film's equilibria with its two neighbouring solids. In rev-vdW-DF2's tests of this slab with Cl, CO and an adatom, a finer k-mesh than the energies' moved an energy of adsorption by up to 0.02 eV (1.6%), a wider cell (where the site was the same) by 0.01 eV (1.2%), and more held layers by 0.09 eV (7.5%), where the percentages are of those energies' mean size.", "method": "Plane-wave PAW DFT in our DFT code. rev-vdW-DF2 made the structures and vibrations, from starts that learned potentials proposed, and r²SCAN+rVV10, optB88-vdW and RPBE are single points on those structures. optB88-vdW is close kin to rev-vdW-DF2, so their agreement shows little, and RPBE has no dispersion, so it binds large fragments too weakly. A star marks what is adsorbed. Each fragment is alone in its cell on a clean face, where a film that grows is crowded and rough. Energies are electronic, with no zero-point energy unless they say so. The slab is Co36Si72, with its lowest 54 atoms held, in a cell of 1.12 nm² by 27.5 Å, with a dipole correction. Its k-mesh is 2×2 shifted for structures and 3×3 shifted for energies, which are extrapolated from a Gaussian smearing of 0.2 eV. Each energy had a search for lower electronic states. rev-vdW-DF2's also tested for a magnet, and the other methods have spin only where it found one. Wavenumbers are with the slab held still, so by the reduced mass the stretch of a bond to one of its atoms is too low, by up to about half where that atom is much the lighter. Reactants and products are each at their lowest found, and apart, from runs that aren't among those timed here. Free molecules and solids were relaxed in rev-vdW-DF2 too, in cells and meshes of their own, and each method has one cutoff for them and the slab. Atoms count as bonded within 1.22 times the sum of their covalent radii plus 0.1 Å, and hollows of different stacking aren't told apart.", "search": "The learned potential PET-MAD began 18 scans and 40 guesses with the bonds half made, and refined the lowest, which it also tried at 24 other places. Another learned potential climbed from 32 copies of the lowest tops. DFT tried 2 of the lowest paths, and a lower one may exist. Moves between sites and conformers are taken to be faster than the step. One calculator jumped between all these structures, which is the likely cause of any warning on its trajectory's energy.", "known_errors": ["Against 15 barriers of small molecules on Ru, Rh, Ir and NiAl, derived from measurements (three are those of functionals that match molecular beams, one of them RPBE), the mean absolute error was 0.41 eV (46% of the mean size) in rev-vdW-DF2, 0.50 (55%) in r²SCAN+rVV10, 0.35 (39%) in optB88-vdW and 0.16 (18%) in RPBE. On average rev-vdW-DF2 put the 7 from the gas 0.56 eV (77%) too low, the 5 splittings on the surface 0.29 eV (31%) too low and the 3 recombinations 0.28 eV (22%) too high. In rev-vdW-DF2, 29 differences between them of over 0.2 eV (0.87 on average) were 58% off, and 86% had the right sign. So rev-vdW-DF2 missed our pass mark (0.2 eV and 25%, with differences under 50% off and 85% right in sign). RPBE met it. Trends between faces are barely tested. No measured case had a halogen, a precursor or a large ligand, or was on Mo or a silicide.", "A random 162 steps were searched again on PET-MAD alone, about three times as hard and from another seed. In rev-vdW-DF2 its top was over 0.1 eV lower (about 14% of a typical barrier) in 24, and that much higher in 11. Only 10 of the lower ones were converged saddles that lead to the products, and those were at most 0.5 eV lower.", "As a test of the program alone, VASP made r²SCAN+rVV10 single points on the same structures for 1099 steps of smaller fragments without spin. Its barriers differed from our DFT code's by a mean 0.004 eV (0.6% of their mean size), and by at most 0.03."], "outcome": "The top is a saddle that was converged on DFT's forces, with a negative curvature along its mode. DFT relaxations from its two sides gave the structures before and after it. Those could stop at 0.05 eV/Å, so either may be a shelf and no true minimum.", "top_above_the_reactants_eV": {"rev-vdW-DF2": 0.56, "r²SCAN+rVV10": 0.62, "optB88-vdW": 0.54, "RPBE": 0.55, "range": "0.08 eV, 14% of their mean size (0.08 eV without RPBE)"}, "top_above_the_free_molecule_eV": {"rev-vdW-DF2": -1.1, "r²SCAN+rVV10": -1.45, "optB88-vdW": -1.06, "RPBE": 0.31, "range": "1.76 eV, 180% of their mean size (0.39 eV without RPBE)", "signs": "differ, but only by RPBE's"}, "reaction_energy_eV": {"rev-vdW-DF2": 0.26, "r²SCAN+rVV10": 0.3, "optB88-vdW": 0.22, "RPBE": 0.21, "range": "0.09 eV, 36% of their mean size (0.08 eV without RPBE)", "signs": "agree"}, "rates": {"about": "By transition-state theory, at kT/h over the highest in free energy of the top and the two sides, with no tunnelling, diffusion or count of equivalent paths. Where two fragments meet, a constant is per site, and is to be multiplied by both coverages. The adsorbate's atoms vibrate harmonically on a rigid slab, with imaginary modes and those under 50 cm⁻¹ raised to that, which understates the entropy of what is loosely bound.", "°C": [200, 300, 400], "forward": {"rev-vdW-DF2_zero_point_change_to_the_top_eV": -0.15, "rev-vdW-DF2_prefactor_over_the_top_at_300_°C_per_s": "1.2e+13", "log10_rate_constant_per_s": {"rev-vdW-DF2": [8.6, 9.5, 10.1], "r²SCAN+rVV10": [8.0, 8.9, 9.6], "optB88-vdW": [8.8, 9.6, 10.2], "RPBE": [8.8, 9.6, 10.2], "range": [0.8, 0.7, 0.6], "range_without_RPBE": [0.8, 0.7, 0.6]}}, "backward": {"rev-vdW-DF2_zero_point_change_to_the_top_eV": -0.02, "rev-vdW-DF2_prefactor_over_the_top_at_300_°C_per_s": "8.4e+12", "log10_rate_constant_per_s": {"rev-vdW-DF2": [9.9, 10.5, 10.9], "r²SCAN+rVV10": [9.7, 10.3, 10.7], "optB88-vdW": [9.7, 10.3, 10.7], "RPBE": [9.5, 10.2, 10.6], "range": [0.4, 0.3, 0.3], "range_without_RPBE": [0.2, 0.2, 0.2]}}, "from_the_gas": {"about": "Of an ideal gas that is trapped at every collision, and then either leaves or takes this step, on 15 sites a nm².", "collisions_per_site_and_s_at_10_Pa": [8800.0, 8000.0, 7400.0], "log10_chance_per_collision": {"rev-vdW-DF2": [0.0, 0.0, 0.0], "r²SCAN+rVV10": [0.0, 0.0, 0.0], "optB88-vdW": [0.0, 0.0, 0.0], "RPBE": [-8.8, -8.2, -7.9], "range": [8.8, 8.2, 7.9], "range_without_RPBE": [0.0, 0.0, 0.0]}}}, "in_rev-vdW-DF2": {"apart": {"CH3CHCHC(CH3)O*": "C to 1 Si; C to 1 Co; C to 1 Co and 1 Si; O to 1 Si", "CH3CCHC(CH3)O*": "C to 1 Co and 1 Si; O to 1 Si", "H*": "H to 1 Co and 1 Si"}, "along_the_path": {"before": {"eV_against_the_top_on_the_structures_mesh": -0.46, "parting_C5–H6_Å": 1.15, "bonded": "C to 1 Si; O to 1 Si"}, "top": {"eV_against_the_top_on_the_structures_mesh": 0.0, "parting_C5–H6_Å": 1.81, "bonded": "C to 1 Co and 1 Si; H to 1 Co; O to 1 Si"}, "after": {"eV_against_the_top_on_the_structures_mesh": -0.05, "parting_C5–H6_Å": 2.18, "bonded": "C to 1 Co and 1 Si; H to 1 Co and 1 Si; O to 1 Si"}}, "at_the_top": {"bonds_to_the_slab_Å": {"C5–Si(s)": [1.88], "C5–Co(s)": [2.19], "H6–Co(s)": [1.51], "O14–Si(s)": [1.69]}, "own_bonds_Å": {"C1–C5": 1.53, "C5–C7": 1.48, "C7–C9": 1.35, "C9–C10": 1.49, "C9–O14": 1.37}, "bader_charge_e": -1.55, "bader_charges_e": {"C1": 0.03, "C5": -0.73, "C7": -0.04, "C9": 0.49, "C10": 0.04, "O14": -1.35}, "work_function_eV": {"clean": 5.15, "with_it": 4.6}, "d_band_centre_of_the_bonded_atoms_when_clean_eV": -1.26, "largest_move_of_a_slab_atom_Å": 0.3, "wavenumbers_cm-1": "557i 72 104 131 153 181 212 250 261 272 335 381 428 494 509 629 678 764 869 940 981 1007 1019 1047 1144 1156 1290 1351 1358 1411 1413 1425 1428 1613 1915 2914 2923 2970 2979 2994 3026 3038", "structure_Å": "C1 0.00 0.00 2.42; H2 -0.82 0.45 3.01; H3 -0.40 -0.87 1.88; H4 0.75 -0.37 3.14; C5 0.64 1.03 1.50; H6 -0.97 1.64 0.98; C7 1.26 2.13 2.28; H8 2.08 1.80 2.93; C9 0.88 3.42 2.43; C10 1.54 4.38 3.35; H11 2.33 3.90 3.95; H12 1.98 5.22 2.78; H13 0.79 4.82 4.03; O14 -0.16 3.98 1.74; Co(s) -0.36 1.50 -0.39; Si(s) 1.64 0.34 0.06; Si(s) -0.37 3.76 0.07"}}, "notes": ["No barrier was sought between the gas and its adsorbed state."], "run_times": ["a search for a fragment's poses with the learned potential PET-MAD (122 atoms): 1,190 s on 16 vCPUs (AMD EPYC).", "a search for a step's saddles with the learned potential PET-MAD (122 atoms): 1,582 s on 16 vCPUs (Intel Xeon).", "rev-vdW-DF2 search for a saddle and its ends in our DFT code, with the learned potential PET-MAD choosing the steps (122 atoms): 727 s on 16 vCPUs (AMD EPYC).", "rev-vdW-DF2 relaxation of a slab in our DFT code (108 atoms): 32 s on 16 vCPUs (AMD EPYC).", "rev-vdW-DF2 single point on a slab in our DFT code, with a search for lower electronic states, 3 runs (108 to 122 atoms): 19 to 368 s each on 16 vCPUs (AMD EPYC).", "r²SCAN+rVV10 single point on a slab in our DFT code, with a search for lower electronic states, 2 runs (108 to 122 atoms): 115 to 260 s each on 16 vCPUs (AMD EPYC).", "optB88-vdW single point on a slab in our DFT code, with a search for lower electronic states, 2 runs (108 to 122 atoms): 45 to 98 s each on 16 vCPUs (AMD EPYC).", "RPBE single point on a slab in our DFT code, with a search for lower electronic states, 2 runs (108 to 122 atoms): 34 to 74 s each on 16 vCPUs (AMD EPYC).", "searches for saddles and their ends with a learned potential, and not DFT (122 atoms): 29 s on one shared H100.", "rev-vdW-DF2 force constants of an adsorbate by finite differences in our DFT code, 3 runs (122 atoms): 492 to 726 s each on 16 vCPUs (AMD EPYC)."]}